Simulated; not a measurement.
{"step": "MoO(NH3)(OH)* → MoO(NH2)(OH)* + H*", "face": "β-Mo₂N(001)", "about": "Part of a network of reactions for the thermal atomic layer deposition of Mo2N on itself. The slab was cut from the crystal at rev-vdW-DF2's lattice (a = 4.244, c = 7.987 Å), and is 10.3 Å thick, with its lowest 67% of atoms held and Mo and N outermost. In rev-vdW-DF2 it had the lowest surface energy of 12 endings with the film's own formula, of 8 low-index faces that aren't polar, each in its smallest cell. In rev-vdW-DF2's tests of this slab with Cl, CO and an adatom, a finer k-mesh than the energies' moved an energy of adsorption by up to 0.03 eV (1.3%), a wider cell (where the site was the same) by 0.01 eV (0.4%), and more held layers by 0.01 eV (0.6%), where the percentages are of those energies' mean size. In rev-vdW-DF2 3.5% of the bulk crystal's phonon modes are imaginary, down to 125i cm⁻¹, so it may distort, though this slab didn't. By that functional's static energies this ending would take up more N wherever the film is stable, so a lone fragment here binds to a face that would probably be partly covered. Vibrations are taken on a rigid slab, so by the reduced mass the stretch of a bond to one of its N, other than H's, can be a quarter or more too low. The film is taken to be this form of the crystal, though it may grow in another, or be amorphous.", "method": "Plane-wave PAW DFT in our DFT code. rev-vdW-DF2 made the structures and vibrations, from starts that learned potentials proposed, and r²SCAN+rVV10, optB88-vdW and RPBE are single points on those structures. optB88-vdW is close kin to rev-vdW-DF2, so their agreement shows little, and RPBE has no dispersion, so it binds large fragments too weakly. A star marks what is adsorbed. Each fragment is alone in its cell on a clean face, where a film that grows is crowded and rough. Energies are electronic, with no zero-point energy unless they say so. The slab is Mo72N36, with its lowest 72 atoms held, in a cell of 1.08 nm² by 27.5 Å, with a dipole correction. Its k-mesh is 2×2 shifted for structures and 3×3 shifted for energies, which are extrapolated from a Gaussian smearing of 0.2 eV. Each energy had a search for lower electronic states. rev-vdW-DF2's also tested for a magnet, and the other methods have spin only where it found one. Wavenumbers are with the slab held still, so by the reduced mass the stretch of a bond to one of its atoms is too low, by up to about half where that atom is much the lighter. Reactants and products are each at their lowest found, and apart, from runs that aren't among those timed here. Atoms count as bonded within 1.22 times the sum of their covalent radii plus 0.1 Å, and hollows of different stacking aren't told apart.", "search": "The learned potential PET-MAD began 18 scans and 40 guesses with the bonds half made, and refined the lowest, which it also tried at 24 other places. Another learned potential climbed from 32 copies of the lowest tops. DFT tried 4 of the lowest paths, and a lower one may exist. Moves between sites and conformers are taken to be faster than the step. One calculator jumped between all these structures, which is the likely cause of any warning on its trajectory's energy.", "known_errors": ["Against 15 barriers of small molecules on Ru, Rh, Ir and NiAl, derived from measurements (three are those of functionals that match molecular beams, one of them RPBE), the mean absolute error was 0.41 eV (46% of the mean size) in rev-vdW-DF2, 0.50 (55%) in r²SCAN+rVV10, 0.35 (39%) in optB88-vdW and 0.16 (18%) in RPBE. On average rev-vdW-DF2 put the 7 from the gas 0.56 eV (77%) too low, the 5 splittings on the surface 0.29 eV (31%) too low and the 3 recombinations 0.28 eV (22%) too high. In rev-vdW-DF2, 29 differences between them of over 0.2 eV (0.87 on average) were 58% off, and 86% had the right sign. So rev-vdW-DF2 missed our pass mark (0.2 eV and 25%, with differences under 50% off and 85% right in sign). RPBE met it. Trends between faces are barely tested. No measured case had a halogen, a precursor or a large ligand, or was on Mo or a silicide.", "In all 26 whole reactions that were checked against tabulated enthalpies (of metal halides, carbonyls and RuO₄), all four methods put the way from the gaseous precursor to the film too far uphill, by a mean 1.6 to 1.9 eV a molecule (47% to 57% of the mean size). Their spread doesn't show this error, and how it's shared among the steps is unknown.", "A random 162 steps were searched again on PET-MAD alone, about three times as hard and from another seed. In rev-vdW-DF2 its top was over 0.1 eV lower (about 14% of a typical barrier) in 24, and that much higher in 11. Only 10 of the lower ones were converged saddles that lead to the products, and those were at most 0.5 eV lower.", "As a test of the program alone, VASP made r²SCAN+rVV10 single points on the same structures for 1099 steps of smaller fragments without spin. Its barriers differed from our DFT code's by a mean 0.004 eV (0.6% of their mean size), and by at most 0.03."], "outcome": "The top is a saddle that was converged on DFT's forces, with a negative curvature along its mode. DFT relaxations from its two sides gave the structures before and after it. Those could stop at 0.05 eV/Å, so either may be a shelf and no true minimum.", "top_above_the_reactants_eV": {"rev-vdW-DF2": 1.11, "r²SCAN+rVV10": 1.16, "optB88-vdW": 1.13, "RPBE": 1.14, "range": "0.05 eV, 4% of their mean size (0.05 eV without RPBE)"}, "reaction_energy_eV": {"rev-vdW-DF2": -0.36, "r²SCAN+rVV10": -0.35, "optB88-vdW": -0.31, "RPBE": -0.06, "range": "0.30 eV, 111% of their mean size (0.05 eV without RPBE)", "signs": "agree"}, "rates": {"about": "By transition-state theory, at kT/h over the highest in free energy of the top and the two sides, with no tunnelling, diffusion or count of equivalent paths. Where two fragments meet, a constant is per site, and is to be multiplied by both coverages. The adsorbate's atoms vibrate harmonically on a rigid slab, with imaginary modes and those under 50 cm⁻¹ raised to that, which understates the entropy of what is loosely bound.", "°C": [200, 300, 400], "forward": {"rev-vdW-DF2_zero_point_change_to_the_top_eV": -0.18, "rev-vdW-DF2_prefactor_over_the_top_at_300_°C_per_s": "1.1e+12", "log10_rate_constant_per_s": {"rev-vdW-DF2": [2.1, 3.9, 5.1], "r²SCAN+rVV10": [1.5, 3.4, 4.7], "optB88-vdW": [1.9, 3.7, 5.0], "RPBE": [1.8, 3.6, 4.9], "range": [0.6, 0.5, 0.4], "range_without_RPBE": [0.6, 0.5, 0.4]}}, "backward": {"rev-vdW-DF2_zero_point_change_to_the_top_eV": 0.0, "rev-vdW-DF2_prefactor_over_the_top_at_300_°C_per_s": "2.9e+13", "log10_rate_constant_per_s": {"rev-vdW-DF2": [-2.2, 0.6, 2.6], "r²SCAN+rVV10": [-2.7, 0.1, 2.2], "optB88-vdW": [-1.9, 0.8, 2.8], "RPBE": [0.7, 3.0, 4.6], "range": [3.4, 2.9, 2.4], "range_without_RPBE": [0.8, 0.7, 0.6]}}}, "in_rev-vdW-DF2": {"apart": {"MoO(NH3)(OH)*": "Mo to 4 Mo; O to 1 Mo (×2)", "MoO(NH2)(OH)*": "Mo to 4 Mo; N to 1 Mo; O to 1 Mo (×2)", "H*": "H to 4 Mo"}, "along_the_path": {"before": {"eV_against_the_top_on_the_structures_mesh": -1.1, "parting_N2–H3_Å": 1.02, "bonded": "Mo to 4 Mo; O to 1 Mo (×2)"}, "top": {"eV_against_the_top_on_the_structures_mesh": 0.0, "parting_N2–H3_Å": 1.5, "bonded": "Mo to 4 Mo; O to 1 Mo (×2)"}, "after": {"eV_against_the_top_on_the_structures_mesh": -2.03, "parting_N2–H3_Å": 4.0, "bonded": "Mo to 4 Mo; N to 1 Mo; H to 1 Mo; O to 1 Mo (×2)"}}, "at_the_top": {"bonds_to_the_slab_Å": {"Mo1–Mo(s)": [2.54, 2.75, 2.84, 2.86], "O6–Mo(s)": [2.11], "O8–Mo(s)": [2.01]}, "own_bonds_Å": {"Mo1–N2": 2.1, "Mo1–H3": 1.86, "N2–H4": 1.02, "N2–H5": 1.02, "Mo1–O6": 2.1, "O6–H7": 0.97, "Mo1–O8": 1.84}, "bader_charge_e": -0.66, "bader_charges_e": {"Mo1": 1.19, "N2": -1.05, "H3": -0.02, "H4": 0.37, "H5": 0.37, "O6": -1.14, "H7": 0.56, "O8": -0.95}, "work_function_eV": {"clean": 4.15, "with_it": 3.86}, "d_band_centre_of_the_bonded_atoms_when_clean_eV": -0.3, "largest_move_of_a_slab_atom_Å": 0.12, "wavenumbers_cm-1": "1200i 93 114 144 175 189 213 257 373 391 441 460 491 549 582 658 675 695 1007 1437 1490 3403 3515 3647", "structure_Å": "Mo1 0.00 0.00 1.54; N2 -0.82 0.62 3.37; H3 -1.35 1.17 2.07; H4 -1.65 0.20 3.78; H5 -0.57 1.49 3.84; O6 -1.36 -1.57 1.84; H7 -1.06 -2.41 2.24; O8 1.40 1.18 1.72; Mo(s) 1.60 1.32 -0.27; Mo(s) -1.40 -1.67 -0.28; Mo(s) 1.54 -1.63 -0.24; Mo(s) -1.35 1.27 -0.19"}}, "run_times": ["a search for a fragment's poses with the learned potential PET-MAD (116 atoms): 1,092 s on 16 vCPUs (Intel Xeon).", "a search for a step's saddles with the learned potential PET-MAD (116 atoms): 3,900 s on 16 vCPUs (Intel Xeon).", "rev-vdW-DF2 search for a saddle and its ends in our DFT code, with the learned potential PET-MAD choosing the steps, 2 runs (116 atoms): 2,390 to 2,789 s each on 16 vCPUs (Intel Xeon).", "rev-vdW-DF2 relaxation of a slab in our DFT code (108 atoms): 56 s on 16 vCPUs (AMD EPYC).", "rev-vdW-DF2 single point on a slab in our DFT code, with a search for lower electronic states, 3 runs (108 to 116 atoms): 31 to 1,487 s each on 16 vCPUs (AMD EPYC, Intel Xeon).", "r²SCAN+rVV10 single point on a slab in our DFT code, with a search for lower electronic states, 2 runs (108 to 116 atoms): 227 to 340 s each on 16 vCPUs (AMD EPYC).", "optB88-vdW single point on a slab in our DFT code, with a search for lower electronic states, 2 runs (108 to 116 atoms): 81 to 95 s each on 16 vCPUs (AMD EPYC, Intel Xeon).", "RPBE single point on a slab in our DFT code, with a search for lower electronic states, 2 runs (108 to 116 atoms): 62 to 122 s each on 16 vCPUs (AMD EPYC, Intel Xeon).", "searches for saddles and their ends with a learned potential, and not DFT (116 atoms): 21 s on one shared H100.", "rev-vdW-DF2 force constants of an adsorbate by finite differences in our DFT code, 2 runs (116 atoms): 476 to 819 s each on 16 vCPUs (AMD EPYC)."]}